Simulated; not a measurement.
{"formula": "SrCrO4", "space_group": "P2_1/c", "property": "phonon spectrum", "method": {"name": "harmonic phonons by finite displacements in r²SCAN", "program": "The DFT code for the forces and phonopy 4.13 for the interpolation, with our own scripts for the force constants and sums", "known_error": "In our tests of r²SCAN on insulators without moments, the highest optical frequency at Γ, without any longitudinal shift, was typically 1.3% from the measured one (91 crystals) and the entropy at 298 K 1.2% (62), with nine in ten within about 6 and 4%, but one soft polar mode was 30% too low."}, "notes": ["The force constants are from frozen waves at 8 distinct wavevectors, on a superlattice that is at least 13 Å across.", "The LO–TO splitting is from Born charges and ε∞ found by perturbation theory with r²SCAN.", "The optical frequencies at Γ are without the shift of the longitudinal modes.", "The sums over the modes are given whether or not the crystal survives to each temperature, and leave out anharmonicity and thermal expansion.", "An instability between the calculated wavevectors could be missed, as could a weak one to a uniform strain.", "The Debye temperature is that of a Debye spectrum with the same mean frequency, and can lie far from the usual one, which rests on the sound waves.", "The dispersion's lines are in the reciprocal axes of the conventional cell, and run from Γ up to the wave that doubles the primitive cell. A point with * is interpolated, which is least sure for the lowest branches, and can make a real mode imaginary. At ζ = 0 the longitudinal modes have their shift for that direction.", "Wavevectors q are in the reciprocal axes of the conventional cell.", "The remaining notes are on the crystal's structure and ground state.", "In a chromate or an alkali metal's vanadate, the gap in r²SCAN can be too wide, as four were by 15 to 23% in our tests."], "values": {"has_imaginary_modes": false, "highest_frequency_cm-1": 1017, "optical_frequencies_at_gamma_cm-1": [61, 68, 77, 79, 86, 95, 96, 104, 109, 109, 114, 118, 119, 124, 127, 134, 134, 137, 145, 151, 157, 160, 163, 165, 179, 188, 190, 195, 197, 197, 204, 204, 216, 340, 349, 350, 358, 361, 368, 379, 382, 386, 392, 398, 404, 405, 413, 415, 419, 443, 444, 449, 462, 886, 889, 900, 912, 914, 921, 924, 925, 926, 934, 937, 939, 956, 959, 965, 973], "highest_longitudinal_frequency_at_gamma_cm-1": 1016, "frequencies_at_zone_boundary_cm-1": {"q = (0, 0, 1/2)": [41, 41, 58, 58, 74, 74, 85, 85, 95, 95, 107, 107, 114, 114, 123, 123, 130, 130, 139, 139, 147, 147, 154, 154, 169, 169, 174, 174, 181, 181, 195, 195, 202, 202, 207, 207, 342, 342, 358, 358, 371, 371, 382, 382, 389, 389, 397, 397, 410, 410, 414, 414, 443, 443, 457, 457, 890, 890, 909, 909, 912, 912, 918, 918, 938, 938, 952, 952, 954, 954, 993, 993], "q = (0, 1/2, 0)": [45, 45, 57, 57, 72, 72, 94, 94, 98, 98, 104, 104, 105, 105, 121, 121, 128, 128, 136, 136, 144, 144, 162, 162, 175, 175, 176, 176, 183, 183, 190, 190, 199, 199, 213, 213, 342, 342, 357, 357, 365, 365, 385, 385, 388, 388, 401, 401, 405, 405, 420, 420, 446, 446, 452, 452, 893, 893, 912, 912, 916, 916, 927, 927, 935, 935, 952, 952, 957, 957, 979, 979], "q = (0, 1/2, 1/2)": [46, 46, 76, 76, 81, 81, 89, 89, 99, 99, 103, 103, 115, 115, 122, 122, 140, 140, 140, 140, 147, 147, 160, 160, 161, 161, 175, 175, 176, 176, 190, 190, 195, 195, 211, 211, 350, 350, 350, 350, 375, 375, 382, 382, 387, 387, 394, 394, 410, 410, 418, 418, 449, 449, 450, 450, 895, 895, 905, 905, 914, 914, 915, 915, 938, 938, 946, 946, 976, 976, 978, 978], "q = (1/2, 0, 0)": [53, 58, 72, 76, 76, 86, 89, 98, 103, 105, 106, 108, 114, 118, 119, 132, 134, 140, 142, 144, 152, 154, 158, 159, 160, 166, 171, 179, 180, 184, 188, 192, 197, 199, 213, 224, 341, 343, 356, 357, 378, 380, 382, 385, 385, 385, 394, 399, 400, 407, 411, 411, 442, 447, 448, 468, 891, 892, 906, 908, 910, 914, 917, 922, 923, 936, 941, 943, 951, 955, 995, 1017], "q = (1/2, 0, 1/2)": [58, 58, 60, 60, 83, 83, 90, 90, 98, 98, 111, 111, 116, 116, 122, 122, 130, 130, 144, 144, 150, 150, 165, 165, 169, 169, 172, 172, 183, 183, 188, 188, 198, 198, 221, 221, 340, 340, 355, 355, 375, 375, 385, 385, 388, 388, 392, 392, 405, 405, 411, 411, 444, 444, 459, 459, 893, 893, 908, 908, 920, 920, 922, 922, 932, 932, 936, 936, 960, 960, 1000, 1000], "q = (1/2, 1/2, 1/2)": [69, 69, 76, 76, 88, 88, 89, 89, 97, 97, 109, 109, 114, 114, 131, 131, 138, 138, 139, 139, 157, 157, 159, 159, 164, 164, 176, 176, 177, 177, 182, 182, 208, 208, 212, 212, 341, 341, 352, 352, 382, 382, 382, 382, 386, 386, 392, 392, 406, 406, 413, 413, 451, 451, 452, 452, 895, 895, 901, 901, 918, 918, 925, 925, 933, 933, 946, 946, 950, 950, 997, 997], "q = (1/2, 1/2, 0)": [75, 75, 81, 81, 89, 89, 97, 97, 101, 101, 110, 110, 117, 117, 124, 124, 128, 128, 143, 143, 151, 151, 158, 158, 168, 168, 177, 177, 181, 181, 189, 189, 194, 194, 220, 220, 347, 347, 351, 351, 374, 374, 385, 385, 390, 390, 395, 395, 405, 405, 414, 414, 447, 447, 454, 454, 892, 892, 903, 903, 911, 911, 919, 919, 930, 930, 936, 936, 970, 970, 998, 998]}, "dispersion_cm-1": {"(ζ, 0, 0)": {"ζ = 0": [0, 0, 0, 61, 68, 77, 79, 89, 95, 96, 104, 109, 109, 114, 118, 124, 126, 127, 134, 137, 140, 145, 155, 160, 163, 165, 177, 179, 187, 195, 197, 197, 204, 204, 214, 231, 340, 349, 350, 358, 361, 368, 379, 382, 386, 392, 398, 404, 405, 413, 418, 419, 443, 445, 449, 462, 889, 900, 903, 912, 914, 921, 924, 926, 927, 934, 937, 939, 959, 965, 973, 1016], "ζ = 1/4*": [35, 47, 63, 66, 76, 79, 90, 95, 101, 102, 105, 109, 113, 114, 121, 122, 128, 137, 138, 140, 146, 149, 156, 156, 160, 163, 176, 177, 179, 187, 192, 192, 204, 209, 212, 225, 342, 344, 354, 359, 369, 379, 379, 382, 386, 390, 397, 399, 404, 407, 412, 416, 443, 446, 448, 465, 891, 897, 904, 911, 911, 919, 922, 922, 923, 937, 945, 946, 948, 952, 987, 1016], "ζ = 1/2": [53, 58, 72, 76, 76, 86, 89, 98, 103, 105, 106, 108, 114, 118, 119, 132, 134, 140, 142, 144, 152, 154, 158, 159, 160, 166, 171, 179, 180, 184, 188, 192, 197, 199, 213, 224, 341, 343, 356, 357, 378, 380, 382, 385, 385, 385, 394, 399, 400, 407, 411, 411, 442, 447, 448, 468, 891, 892, 906, 908, 910, 914, 917, 922, 923, 936, 941, 943, 951, 955, 995, 1017]}, "(0, ζ, 0)": {"ζ = 0": [0, 0, 0, 61, 68, 78, 79, 86, 95, 96, 104, 109, 109, 114, 118, 119, 124, 127, 134, 134, 138, 151, 157, 160, 163, 164, 178, 179, 187, 190, 197, 197, 201, 204, 216, 221, 340, 350, 350, 359, 361, 368, 379, 382, 386, 393, 399, 404, 405, 413, 415, 419, 443, 444, 449, 462, 886, 900, 912, 914, 914, 924, 925, 926, 934, 936, 937, 956, 959, 963, 973, 986], "ζ = 1/4*": [22, 32, 59, 61, 67, 71, 85, 88, 91, 100, 101, 104, 105, 114, 116, 123, 127, 131, 136, 139, 145, 148, 152, 160, 164, 170, 177, 179, 183, 191, 192, 199, 199, 202, 214, 217, 340, 347, 352, 359, 362, 367, 380, 384, 387, 396, 397, 400, 405, 410, 414, 423, 444, 446, 448, 459, 888, 900, 911, 912, 914, 921, 925, 927, 935, 936, 944, 953, 960, 961, 974, 984], "ζ = 1/2": [45, 45, 57, 57, 72, 72, 94, 94, 98, 98, 104, 104, 105, 105, 121, 121, 128, 128, 136, 136, 144, 144, 162, 162, 175, 175, 176, 176, 183, 183, 190, 190, 199, 199, 213, 213, 342, 342, 357, 357, 365, 365, 385, 385, 388, 388, 401, 401, 405, 405, 420, 420, 446, 446, 452, 452, 893, 893, 912, 912, 916, 916, 927, 927, 935, 935, 952, 952, 957, 957, 979, 979]}, "(0, 0, ζ)": {"ζ = 0": [0, 0, 0, 61, 68, 77, 79, 86, 95, 96, 104, 109, 109, 114, 118, 124, 127, 129, 134, 137, 139, 145, 153, 160, 163, 165, 179, 181, 187, 195, 197, 197, 201, 204, 204, 227, 340, 349, 350, 358, 361, 368, 379, 382, 387, 392, 398, 405, 405, 413, 419, 421, 443, 444, 449, 462, 887, 889, 900, 912, 914, 921, 924, 926, 934, 937, 939, 948, 959, 965, 973, 1003], "ζ = 1/4*": [24, 31, 54, 56, 70, 72, 79, 87, 91, 98, 99, 108, 112, 117, 121, 125, 129, 130, 138, 140, 140, 145, 154, 158, 164, 169, 175, 180, 187, 189, 191, 197, 199, 203, 204, 221, 340, 347, 353, 361, 362, 374, 377, 383, 390, 391, 397, 398, 408, 413, 417, 418, 443, 443, 453, 460, 888, 890, 902, 911, 916, 916, 920, 922, 932, 940, 946, 950, 952, 965, 981, 1001], "ζ = 1/2": [41, 41, 58, 58, 74, 74, 85, 85, 95, 95, 107, 107, 114, 114, 123, 123, 130, 130, 139, 139, 147, 147, 154, 154, 169, 169, 174, 174, 181, 181, 195, 195, 202, 202, 207, 207, 342, 342, 358, 358, 371, 371, 382, 382, 389, 389, 397, 397, 410, 410, 414, 414, 443, 443, 457, 457, 890, 890, 909, 909, 912, 912, 918, 918, 938, 938, 952, 952, 954, 954, 993, 993]}}, "density_of_states": {"bin_width_cm-1": 100, "percent_of_modes": [13, 33, 4, 17, 11, 0, 0, 0, 3, 19, 1]}, "mean_frequency_cm-1": 385, "mean_frequency_by_element_cm-1": {"Sr": 122, "Cr": 453, "O": 434}, "debye_temperature_of_the_mean_frequency_K": 739, "widest_gap_cm-1": 418, "branch_groups": [{"branches": 36, "range_cm-1": [0, 242], "kinetic_energy_percent": {"O": 51, "Sr": 33, "Cr": 16}}, {"branches": 16, "range_cm-1": [338, 423], "kinetic_energy_percent": {"O": 90}}, {"branches": 4, "range_cm-1": [442, 468], "kinetic_energy_percent": {"O": 80, "Cr": 20}}, {"branches": 16, "range_cm-1": [886, 1017], "kinetic_energy_percent": {"O": 75, "Cr": 25}}], "zero_point_energy_meV_per_atom": 71.6, "vibrational_free_energy_meV_per_atom": {"50 K": 71, "100 K": 69, "200 K": 57, "298 K": 37, "600 K": -58, "1000 K": -239}, "vibrational_entropy_J_per_K_mol_atoms": {"50 K": 2.2, "100 K": 7.1, "200 K": 15.9, "298 K": 22.7, "600 K": 37.1, "1000 K": 49.0}, "isochoric_heat_capacity_J_per_K_mol_atoms": {"50 K": 4.6, "100 K": 9.9, "200 K": 15.4, "298 K": 18.4, "600 K": 22.5, "1000 K": 24.0}, "isochoric_specific_heat_at_298_K_J_per_g_K": 0.543, "mean_on_site_force_constant_N_per_m": {"Sr": 91, "Cr": 1021, "O": 268}, "rms_displacement_along_one_axis_at_298_K_Å": {"Sr": 0.098, "Cr": 0.086, "O": 0.122}, "rms_displacement_along_one_axis_at_0_K_Å": {"Sr": 0.043, "Cr": 0.041, "O": 0.067}, "rms_displacement_by_axis_at_298_K_Å": {"Sr": {"a": 0.101, "b": 0.095, "c": 0.095}, "Cr": {"a": 0.085, "b": 0.086, "c": 0.086}, "O": {"a": 0.121, "b": 0.122, "c": 0.12}}}, "measured": ["Measured: highest zone-centre phonon 970 cm⁻¹ (single crystal, Raman spectroscopy)."], "structure": {"cell": {"a": 6.734, "b": 7.392, "c": 8.595, "beta": 126.57}, "sites": [["Sr", "4e", 0.1709, 0.1578, 0.2731], ["Cr", "4e", 0.3119, 0.6652, 0.1971], ["O", "4e", 0.1199, 0.6618, 0.6197], ["O", "4e", 0.2003, 0.5046, 0.2568], ["O", "4e", 0.33, 0.6019, 0.0238], ["O", "4e", 0.4071, 0.2202, 0.1217]], "relaxed_in": "r²SCAN", "starting_structure": "a measured one from the Crystallography Open Database"}, "ground_state": {"method": "r²SCAN", "program": "dft", "energy_above_hull_meV_per_atom": 0, "magnetic_order": "none"}, "notes_on_the_results": {"notes": ["The zone's boundary is listed only where a wave doubles the cell. The softest mode there has 53% of its kinetic energy on Sr, 29% on O and 19% on Cr, and moves the atoms mostly along a."]}, "run_times": {"this_property": ["r²SCAN single point (24 atoms, 48 k-points): 25 s on 4 vCPUs (AMD EPYC).", "r²SCAN single point, 162 runs: from 11 s (24 atoms, 48 k-points) to 74 s (48 atoms, 24 k-points) on 16 vCPUs, summing to 68 min.", "r²SCAN DFPT permittivity and Born charges with their ground state (24 atoms, 36 k-points, further k-points of its own for the field's response): 33 s on 16 vCPUs (Intel Xeon).", "phonopy, phonon spectrum and thermal properties from given force constants (24 atoms): 17 s on 4 vCPUs (Intel Xeon).", "phonopy, phonon density of states from given force constants (24 atoms): 6 s on 4 vCPUs (Intel Xeon).", "phonopy, phonon dispersion from given force constants (24 atoms): 2 s on 4 vCPUs (Intel Xeon).", "Together these used 18 vCPU-hours."]}}